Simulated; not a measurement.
{"formula": "CePrN2", "space_group": "R-3m", "property": "electric field gradients and quadrupole couplings", "method": {"name": "r²SCAN", "program": "our DFT code", "known_error": "In our tests on 74 crystals, none a known magnet or with a U, 83 quadrupole couplings lay typically 10% from the measured ones, but small ones can be far off, and in four salts with nearly degenerate d orbitals Fe's Mössbauer splittings were mostly 1.6 to 3 times too large."}, "notes": ["The gradients are for atoms at rest. Vzz is the tensor's principal value of largest size. A coupling is the size of eQVzz/h, for the isotope's tabulated quadrupole moment Q (Stone, IAEA, INDC(NDS)-0833, 2021).", "Spin–orbit coupling is left out, which can move the gradients at and beside Ce. In our tests it moved some heavy elements' by next to nothing, and Bi's in Bi₂Se₃ by over half.", "The gradients are those of the magnetic state, whose order, uneven filling of the orbitals or slight distortion can give a site a gradient or an asymmetry that the structure's symmetry forbids. Where it makes a site's atoms differ, the largest is given. An NQR line leaves out the hyperfine field of that order, which would split it.", "In our tests on five metals of lanthanides with 4f in the core, each relaxed in both codes, our DFT code's and VASP's gradients at atoms other than the lanthanide and Pt differed by up to a quarter, and small ones and their asymmetries by more.", "Any hyperfine field from the 4f moments of Pr is left out.", "The remaining notes are on the crystal's structure and ground state.", "Pr is calculated as trivalent, with its 4f electrons held in the core, so their moment and levels are left out. Its PAW file is pslibrary's, regenerated with an added f projector that was set by agreement with VASP.", "r²SCAN leaves the 4f electron of trivalent Ce at the Fermi level, which can make an insulator a metal. A partly filled 4f shell has several states in r²SCAN, and a calculation can end in one that is up to 0.1 eV per atom above the lowest.", "r²SCAN can give a metal moments that are too large, or that the real one lacks, and can choose the wrong order."], "caution": "The crystal's structure or ground state is in some doubt; see the notes after the results.", "structure": {"cell": {"a": 3.626, "c": 17.812}, "sites": [["Ce", "3a", 0, 0, 0], ["Pr", "3b", 0, 0, 0.5], ["N", "6c", 0, 0, 0.2552]], "relaxed_in": "r²SCAN", "starting_structure": "a calculated one from the Alexandria database"}, "values": {"sites": {"Ce": {"Vzz_1e21_V_per_m2": null}, "Pr": {"Vzz_1e21_V_per_m2": null}, "N": {"Vzz_1e21_V_per_m2": 0.19, "asymmetry": 0.0, "Vzz_axis": "along c", "isotope": "14N", "quadrupole_coupling_size_MHz": 0.094, "highest_NQR_line_MHz": 0.07}}}, "ground_state": {"method": "r²SCAN", "program": "our DFT code", "energy_above_hull_meV_per_atom": 0, "magnetic_order_without_the_4f_moments_of_Pr": "antiferromagnetic", "kind_of_order_is_decided_in_this_method": false}, "notes_on_the_results": {"notes": ["In 10²¹ V/m², Vzz comes out as +4.92 (asymmetry 0.00) at Ce. That isn't given as a value, since the f shell may be partly filled, and this calculation can't be relied on for which of its orbitals are filled.", "In 10²¹ V/m², Vzz comes out as −4.66 (asymmetry 0.00) at Pr. That isn't given as a value, since the 4f electrons are frozen as a round shell, which leaves out their own gradient.", "By Löwdin's projections, N's p orbital along the axis of Vzz holds 1.37 electrons, and the two across it 1.38 each on average. These counts move charge from anions to cations, so they compare only between sites with like neighbours, and to about 0.03 electron. In our tests an imbalance of under 0.2 electron followed the gradient poorly.", "The remaining notes are on the crystal's structure and ground state.", "Learned potentials relaxed some other structures of this formula and put them higher, and DFT didn't calculate them, so one may still be lower.", "The magnetic order is undecided, since the lowest states are too close to rank with confidence."]}, "run_times": {"this_property": ["Our DFT code, r²SCAN single point with electric field gradients, 2 runs (8 atoms, spin-polarised): 40 s (1,568 k-points) and 97 s (3,456 k-points) on 16 vCPUs (Intel Xeon).", "Our DFT code, r²SCAN single point (8 atoms, 2,400 k-points, spin-polarised): 64 s on 16 vCPUs (Intel Xeon).", "Together these used 54 vCPU-minutes."]}}